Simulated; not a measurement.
{"formula": "Ba2(C3O3N3)(OCN)", "space_group": "P-1", "property": "spin–orbit splittings at the band edges", "method": {"name": "r²SCAN with spin–orbit coupling", "program": "dft", "known_error": "In our tests on 11 semiconductors with no atom heavier than tellurium, r²SCAN's split-off energies were typically 5% under the measured ones (in Carrier and Wei, arXiv:cond-mat/0403409), while its gaps are usually too narrow, and its spin splittings have had only one test against measurement (Sakano et al., arXiv:1205.3005)."}, "notes": ["The bands, and so the gap, were made self-consistent with spin–orbit coupling, with no atom moved.", "The crystal has an inversion, which with time reversal keeps every level twofold, so no band's spins are split.", "Coordinates of k are in the reciprocal axes of the conventional cell.", "The remaining notes are on the crystal's structure and ground state.", "A real form can lie above another if it is made at high pressure or temperature. DFT can also misrank two forms, as r²SCAN puts rutile above anatase, and hcp Co above bcc.", "The gap in r²SCAN is typically 20 to 30% too narrow, by our tests."], "structure": {"cell": {"a": 6.937, "b": 7.123, "c": 9.141, "alpha": 83.25, "beta": 76.47, "gamma": 61.22}, "sites": [["Ba", "2i", 0.1203, 0.1906, 0.1268], ["Ba", "2i", 0.2399, 0.2156, 0.6227], ["C", "2i", 0.2063, 0.756, 0.5086], ["C", "2i", 0.2271, 0.6935, 0.1537], ["C", "2i", 0.4019, 0.4278, 0.8505], ["C", "2i", 0.4416, 0.3498, 0.2349], ["O", "2i", 0.0345, 0.8471, 0.1361], ["O", "2i", 0.1012, 0.6571, 0.5556], ["O", "2i", 0.2299, 0.3941, 0.8734], ["O", "2i", 0.4526, 0.17, 0.285], ["N", "2i", 0.2366, 0.5074, 0.2138], ["N", "2i", 0.3023, 0.8568, 0.4616], ["N", "2i", 0.3743, 0.6213, 0.7944], ["N", "2i", 0.4055, 0.7314, 0.1167]], "relaxed_in": "r²SCAN", "starting_structure": "a measured one from the Crystallography Open Database"}, "values": {"r²SCAN_gap_without_the_coupling_eV": 4.85, "r²SCAN_gap_with_the_coupling_eV": 4.85, "valence_top_at": "near k = (0.08, 0, 0.17)", "conduction_bottom_at": "near k = (0.25, 0.12, 0.12)", "valence_spin_splitting_meV": 0, "valence_spin_splitting_coefficient_α_eV_Å": 0, "conduction_spin_splitting_meV": 0, "conduction_spin_splitting_coefficient_α_eV_Å": 0}, "ground_state": {"method": "r²SCAN", "program": "dft", "energy_above_hull_meV_per_atom": 28, "magnetic_order": "none"}, "notes_on_the_results": {"notes": ["Without the coupling, neither edge is a threefold level that lies clear of the other bands, so no split-off energy is given.", "The remaining notes are on the crystal's structure and ground state.", "The crystal lies 28 meV per atom above another structure of this formula, one from the Materials Project in space group R-3c."]}, "run_times": {"this_property": ["r²SCAN+SOC single point with band energies (28 atoms, 40 k-points, with a search for the band edges over many further k-points): 25 s on 16 vCPUs (AMD EPYC)."]}}